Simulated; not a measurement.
{"series": "Capture at the levels of Pt_Si–Sb_Si in silicon", "what_changes": "the charge", "about": "These values are gathered from the members' own records, and the series may have further members that aren't given here. A pair of members is compared in the methods that have both. The methods disagree on it if two put it in opposite orders, each by more than any stated margin, and it's otherwise too close to tell if one is within that margin. Signs are counted likewise. A percentage is null where the mean size is within the margin. Agreement between methods doesn't show that they're right.", "quantities": [{"quantity": "the level above the valence band, in eV", "methods_and_checks": ["DFT, in supercells of 120 to 224 sites, with the screened hybrid HSE06, r²SCAN with 1/ε∞ of exact exchange (DD-r²SCAN), the middle-range hybrid HISS and plain r²SCAN. Each has its own band edges and its own curves, along the line between the two charges' minima. A small v is a vacancy. HSE06's levels passed their lab check, missing 55 measured ones, mostly in Si, Ge and GaN, by 0.13 eV on average (10% of the gap), while HISS's and r²SCAN's failed it. HSE06's differences within a host missed by 0.14 eV, nearly their own mean size, its only three in oxides were about 0.4 eV too shallow, and no gate oxide or silicon nitride was checked."], "members": [{"member": "(+1/0)", "HSE06": 0.56, "DD-r²SCAN": 0.53, "HISS": 0.69, "r²SCAN": 0.38}, {"member": "(0/-1)", "note": "Its own record has further notes.", "HSE06": 0.92, "HISS": 1.12, "r²SCAN": 0.73}]}, {"quantity": "the mean of the two charges' relaxation energies, in eV", "methods_and_checks": ["DFT, in supercells of 120 to 224 sites, with the screened hybrid HSE06, r²SCAN with 1/ε∞ of exact exchange (DD-r²SCAN), the middle-range hybrid HISS and plain r²SCAN. Each has its own band edges and its own curves, along the line between the two charges' minima. A small v is a vacancy. These missed their lab check: 20 in HSE06, mostly in GaN, were too large by 0.17 eV on average (53% of their mean), as an offset and not a factor, though changes within a host were good to 28%."], "members": [{"member": "(+1/0)", "HSE06": 0.14, "DD-r²SCAN": 0.13, "HISS": 0.16, "r²SCAN": 0.1}, {"member": "(0/-1)", "note": "Its own record has further notes.", "HSE06": 0.2, "DD-r²SCAN": 0.18, "HISS": 0.2, "r²SCAN": 0.14}], "agreement": {"margin": 0.03, "all methods": {"on_each_member's_sign": {"agree": 2, "disagree": 0}, "on_each_pair's_order": {"disagree": 0}}, "DD-r²SCAN against HSE06": {"on_each_member's_sign": {"agree": 2, "disagree": 0}, "on_each_pair's_order": {"disagree": 0}, "mean_difference": -0.015, "mean_absolute_difference_as_percent_of_the_mean_size": 8.8, "mean_absolute_difference_in_changes_between_members_as_percent_of_their_mean_size": 16.7}, "HISS against HSE06": {"on_each_member's_sign": {"agree": 2, "disagree": 0}, "on_each_pair's_order": {"disagree": 0}, "mean_difference": 0.01, "mean_absolute_difference_as_percent_of_the_mean_size": 5.9, "mean_absolute_difference_in_changes_between_members_as_percent_of_their_mean_size": 33.3}, "r²SCAN against HSE06": {"on_each_member's_sign": {"agree": 2, "disagree": 0}, "on_each_pair's_order": {"disagree": 0}, "mean_difference": -0.05, "mean_absolute_difference_as_percent_of_the_mean_size": 29.4, "mean_absolute_difference_in_changes_between_members_as_percent_of_their_mean_size": 33.3}}}, {"quantity": "the classical barrier to capturing an electron, in eV, where the level is in the gap and the curves give one under 2.5", "methods_and_checks": ["DFT, in supercells of 120 to 224 sites, with the screened hybrid HSE06, r²SCAN with 1/ε∞ of exact exchange (DD-r²SCAN), the middle-range hybrid HISS and plain r²SCAN. Each has its own band edges and its own curves, along the line between the two charges' minima. A small v is a vacancy. These missed their lab check: half of 16 in HSE06 were 0.12 to 2.3 eV where the measured activation energy is under 0.09, so a high one doesn't show that the real capture is slow."], "members": [{"member": "(+1/0)", "note": "HSE06's, DD-r²SCAN's, HISS's and r²SCAN's rest on an extended curve."}, {"member": "(0/-1)", "note": "Its own record has further notes. DD-r²SCAN's and HISS's rest on an extended curve.", "HSE06": 0.02, "DD-r²SCAN": 0.02, "HISS": 0.01, "r²SCAN": 0.04}]}, {"quantity": "the classical barrier to capturing a hole, in eV, where the level is in the gap and the curves give one under 2.5", "methods_and_checks": ["DFT, in supercells of 120 to 224 sites, with the screened hybrid HSE06, r²SCAN with 1/ε∞ of exact exchange (DD-r²SCAN), the middle-range hybrid HISS and plain r²SCAN. Each has its own band edges and its own curves, along the line between the two charges' minima. A small v is a vacancy. These missed their lab check: half of 16 in HSE06 were 0.12 to 2.3 eV where the measured activation energy is under 0.09, so a high one doesn't show that the real capture is slow."], "members": [{"member": "(+1/0)", "note": "HSE06's, DD-r²SCAN's and HISS's rest on an extended curve."}, {"member": "(0/-1)", "note": "Its own record has further notes. HSE06's, DD-r²SCAN's and HISS's rest on an extended curve."}]}]}